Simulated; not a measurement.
{"fragment": "ZrCpCl3", "formula": "ZrC5H5Cl3", "abbreviations": {"Cp": "cyclopentadienyl, C5H5"}, "face": "D0₂₃-ZrAl₃(110)", "about": "Part of a network of reactions for the thermal atomic layer deposition of ZrAl3 on itself. The slab was cut from the crystal at rev-vdW-DF2's lattice (a = 4.007, c = 17.296 Å), and is 8.6 Å thick, with its lowest 57% of atoms held and Al outermost. In rev-vdW-DF2 it had the lowest surface energy of 26 endings of 5 low-index faces that aren't polar, each in its smallest cell, at chemical potentials midway between those of the film's equilibria with its two neighbouring solids. In rev-vdW-DF2's tests of this slab with Cl, CO and an adatom, a finer k-mesh than the energies' moved an energy of adsorption by up to 0.03 eV (1.9%), a wider cell (where the site was the same) by 0.01 eV (0.7%), and more held layers by 0.05 eV (3.6%), where the percentages are of those energies' mean size. The film is taken to be this form of the crystal, though it may grow in another, or be amorphous.", "method": "Plane-wave PAW DFT. rev-vdW-DF2 made the structures and vibrations, from starts that learned potentials proposed, and r²SCAN+rVV10, optB88-vdW and RPBE are single points on those structures. optB88-vdW is close kin to rev-vdW-DF2, so their agreement shows little, and RPBE has no dispersion, so it binds large fragments too weakly. A star marks what is adsorbed. Each fragment is alone in its cell on a clean face, where a film that grows is crowded and rough. Energies are electronic, with no zero-point energy unless they say so. The slab is Al66Zr18, with its lowest 48 atoms held, in a cell of 1.47 nm² by 27.5 Å, with a dipole correction. Its k-mesh is 2×2 shifted for structures and 3×3 shifted for energies, which are extrapolated from a Gaussian smearing of 0.2 eV. Each energy had a search for lower electronic states. rev-vdW-DF2's also tested for a magnet, and the other methods have spin only where it found one. Free molecules and solids were relaxed in rev-vdW-DF2 too, in cells and meshes of their own, and each method has one cutoff for them and the slab. Atoms count as bonded within 1.22 times the sum of their covalent radii plus 0.1 Å, and hollows of different stacking aren't told apart. Wavenumbers are with the slab held still, so by the reduced mass the stretch of a bond to one of its atoms is too low, by up to about half where that atom is much the lighter.", "search": "The learned potential PET-MAD relaxed 112 starts, which were made by bringing the free molecule down onto the face, and as that could put its centre on the slab, 72 more that were docked. It then tried 96 changes to the lowest. Another learned potential relaxed 144 more starts. DFT relaxed 5 of the proposed structures.", "known_errors": ["Against 9 binding energies of H, O and small molecules on Ru, Rh and Ir, derived from measurements, the mean absolute error was 0.33 eV (29% of the mean size) in rev-vdW-DF2, 0.49 (43%) in r²SCAN+rVV10, 0.33 (29%) in optB88-vdW and 0.29 (25%) in RPBE. In rev-vdW-DF2, all of them were too strong. RPBE's error is mostly that of NH₃ and two alkanes, which it binds too weakly or not at all. In rev-vdW-DF2, 7 differences between them of over 0.2 eV (0.61 on average) were 25% off, and 100% had the right sign. So rev-vdW-DF2 missed our pass mark (0.2 eV and 25%, with differences under 50% off and 85% right in sign). Trends between faces are barely tested. No measured case had a halogen, a precursor or a large ligand, or was on Mo or a compound.", "In all 26 whole reactions that were checked against tabulated enthalpies (of metal halides, carbonyls and RuO₄), all four methods put the way from the gaseous precursor to the film too far uphill, by a mean 1.6 to 1.9 eV a molecule (47% to 57% of the mean size). Their spread doesn't show this error, and how it's shared among the steps is unknown.", "A random 75 early fragments were searched again, about three times as hard and from another seed. In rev-vdW-DF2 that found a state over 0.1 eV lower (3% of a mean formation energy) in 6 of them, by at most 0.8 eV. The larger ones among them had had about 50 to 65 starts on PET-MAD, where later ones have 112."], "adsorption_energy_eV": {"reaction": "ZrCpCl3(g) → ZrCpCl3*", "rev-vdW-DF2": -1.64, "r²SCAN+rVV10": -1.73, "optB88-vdW": -1.66, "RPBE": -0.15, "range": "1.58 eV, 122% of their mean size (0.09 eV without RPBE)", "signs": "agree"}, "formation_energy_eV": {"reaction": "Zr(solid) + 5 CH4(g) + 3 HCl(g) → ZrCpCl3* + 9 H2(g)", "rev-vdW-DF2": -1.25, "r²SCAN+rVV10": -0.97, "optB88-vdW": -1.53, "RPBE": 1.06, "range": "2.59 eV, 215% of their mean size (0.56 eV without RPBE)", "signs": "differ, but only by RPBE's"}, "desorption": {"about": "Whole, by detailed balance with an ideal gas, assuming that every collision sticks with no barrier, on 15 sites a nm². It may react sooner. The adsorbate's atoms vibrate harmonically on a rigid slab, with imaginary modes and those under 50 cm⁻¹ raised to that, which understates the entropy of what is loosely bound.", "°C": [200, 300, 400], "rev-vdW-DF2_zero_point_change_on_adsorbing_eV": 0.01, "free_energy_of_adsorption_at_10_Pa_eV": {"rev-vdW-DF2": [-0.18, 0.11, 0.4], "r²SCAN+rVV10": [-0.27, 0.02, 0.31], "optB88-vdW": [-0.2, 0.09, 0.38]}, "log10_rate_constant_per_s": {"rev-vdW-DF2": [1.7, 4.6, 6.6], "r²SCAN+rVV10": [0.8, 3.8, 5.9], "optB88-vdW": [1.5, 4.4, 6.4], "range": [0.9, 0.8, 0.7]}, "unbound_at_this_structure_or_too_weakly_bound_for_a_rate_in": ["RPBE"]}, "in_rev-vdW-DF2": {"bonded": "Zr to 4 Al and 1 Zr; Cl to 1 Al (×3)", "bonds_to_the_slab_Å": {"Zr1–Al(s)": [3.1, 3.25, 3.35, 3.38], "Zr1–Zr(s)": [3.35], "Cl12–Al(s)": [2.27], "Cl13–Al(s)": [2.36], "Cl14–Al(s)": [2.35]}, "own_bonds_Å": {"Zr1–C2": 2.6, "Zr1–C4": 2.58, "C2–C4": 1.42, "Zr1–C6": 2.5, "C4–C6": 1.43, "Zr1–C8": 2.52, "C6–C8": 1.42, "Zr1–C10": 2.57, "C2–C10": 1.42, "C8–C10": 1.42, "Zr1–Cl12": 2.71, "Zr1–Cl13": 2.65, "Zr1–Cl14": 2.62}, "bader_charge_e": -1.14, "bader_charges_e": {"Zr1": 1.67, "C2": -0.11, "C4": -0.2, "C6": -0.17, "C8": -0.13, "C10": -0.13, "Cl12": -0.8, "Cl13": -0.79, "Cl14": -0.79}, "work_function_eV": {"clean": 4.21, "with_it": 3.97}, "d_band_centre_of_the_bonded_atoms_when_clean_eV": 1.24, "largest_move_of_a_slab_atom_Å": 0.15, "wavenumbers_cm-1": "40 45 55 58 74 112 117 139 159 167 180 205 220 233 260 261 287 296 587 589 798 799 813 827 832 891 905 1002 1011 1053 1058 1124 1248 1357 1364 1422 1430 3099 3128 3133 3156 3162", "poses_and_their_eV_above_it_on_the_structures_mesh": [["Zr to 4 Al and 1 Zr; Cl to 1 Al (×3)", 0.0], ["Zr to 4 Al and 1 Zr; Cl to 1 Al (×3)", 0.11], ["Zr to 4 Al; Cl to 1 Al (×3)", 0.13], ["Zr to 5 Al; Cl to 1 Al (×3)", 0.17]], "structure_Å": "Zr1 0.00 0.00 1.87; C2 1.25 -1.72 3.38; H3 2.33 -1.84 3.28; C4 0.27 -2.44 2.65; H5 0.47 -3.30 2.02; C6 -1.01 -1.96 3.06; H7 -1.97 -2.32 2.69; C8 -0.80 -0.97 4.06; H9 -1.58 -0.42 4.57; C10 0.59 -0.81 4.24; H11 1.07 -0.09 4.90; Cl12 -2.62 0.61 2.24; Cl13 -0.07 2.59 2.45; Cl14 2.53 0.64 2.05; Zr(s) -0.02 0.45 -1.45; Al(s) -0.45 2.86 0.14; Al(s) -2.48 0.95 0.00; Al(s) 2.63 -0.04 -0.20; Al(s) 0.59 -2.15 -0.28"}, "run_times": ["a search for a fragment's poses with the learned potential PET-MAD (98 atoms): 1,667 s on 16 vCPUs (Intel Xeon).", "relaxations with a learned potential, and not DFT (98 atoms): 9 s on one shared H100.", "rev-vdW-DF2 relaxation of a slab, 6 runs (84 to 98 atoms): 34 to 894 s each on 16 vCPUs (AMD EPYC, Intel Xeon).", "rev-vdW-DF2 single point on a slab, with a search for lower electronic states, 3 runs (84 to 98 atoms): 20 to 343 s each on 16 vCPUs (AMD EPYC).", "r²SCAN+rVV10 single point on a slab, with a search for lower electronic states, 2 runs (84 to 98 atoms): 112 to 152 s each on 16 vCPUs (AMD EPYC).", "optB88-vdW single point on a slab, with a search for lower electronic states, 2 runs (84 to 98 atoms): 71 to 137 s each on 16 vCPUs (AMD EPYC, Intel Xeon).", "RPBE single point on a slab, with a search for lower electronic states, 2 runs (84 to 98 atoms): 30 to 46 s each on 16 vCPUs (AMD EPYC).", "rev-vdW-DF2 force constants of an adsorbate by finite differences in the DFT code, 3 runs (98 atoms): 351 to 668 s each on 16 vCPUs (AMD EPYC, Intel Xeon)."]}